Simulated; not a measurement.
{"formula": "Sr4Se3S", "space_group": "P4/mmm", "property": "infrared spectrum", "method": {"name": "r²SCAN+rVV10, from the harmonic vibrations at Γ and the Born charges, with the response to a field in r²SCAN", "program": "dft", "known_error": "In our tests of r²SCAN on 200 measured infrared and Raman lines of 41 crystals, half of the frequencies were within 1.6% and nine in ten within 7%, soft ones worst, but no intensity was compared with a measurement."}, "notes": ["By symmetry, the optical modes are 2A1g + 2Eg, seen in Raman spectra alone; and 5A2u + 5Eu, seen in infrared spectra alone.", "Only a few kinds of bond are examined in naming a mode's motion, so it may also stretch others.", "The lines are at their harmonic, transverse frequencies. Stability away from Γ wasn't calculated. Intensities are areas, averaged over directions and for a mole of the formula as it's written. A relative one has the largest as 100, and is null where symmetry forbids the line. Brackets give the direction of the field that is absorbed. Only the main shares of the kinetic energy are given.", "The remaining notes are on the crystal's structure and ground state.", "The gap in r²SCAN+rVV10 is typically 20 to 30% too narrow, by our tests."], "structure": {"cell": {"a": 4.377, "c": 12.371}, "sites": [["Sr", "1a", 0, 0, 0], ["Sr", "1b", 0, 0, 0.5], ["Sr", "2h", 0.5, 0.5, 0.2549], ["Se", "1c", 0.5, 0.5, 0], ["Se", "2g", 0, 0, 0.2516], ["S", "1d", 0.5, 0.5, 0.5]], "relaxed_in": "r²SCAN+rVV10", "starting_structure": "a calculated one from the Open Quantum Materials Database"}, "values": {"infrared_active_lines": 10, "strongest_line_cm-1": 150, "its_intensity_km_per_mol": 881, "total_intensity_km_per_mol": 1874, "highest_polar_longitudinal_frequency_cm-1": 259, "lines": [{"frequency_cm-1": 52, "symmetry": "Eg", "relative_intensity": null, "raman_active": true, "kinetic_energy": "Sr 52%, Se 48%"}, {"frequency_cm-1": 54, "symmetry": "Eu (⊥ c)", "relative_intensity": 0, "raman_active": false, "kinetic_energy": "Sr 63%, Se 31%"}, {"frequency_cm-1": 74, "symmetry": "Eu (⊥ c)", "relative_intensity": 1, "raman_active": false, "kinetic_energy": "Sr 68%, Se 26%"}, {"frequency_cm-1": 112, "symmetry": "A2u (∥ c)", "relative_intensity": 0, "raman_active": false, "kinetic_energy": "Sr 56%, Se 44%"}, {"frequency_cm-1": 114, "symmetry": "A1g", "relative_intensity": null, "raman_active": true, "kinetic_energy": "Sr 66%, Se 34%"}, {"frequency_cm-1": 121, "symmetry": "A2u (∥ c)", "relative_intensity": 3, "raman_active": false, "kinetic_energy": "Sr 69%, Se 27%", "motion": "stretches Sr–Se"}, {"frequency_cm-1": 143, "symmetry": "A2u (∥ c)", "relative_intensity": 44, "raman_active": false, "kinetic_energy": "Sr 55%, Se 40%", "motion": "stretches Sr–Se"}, {"frequency_cm-1": 150, "symmetry": "Eu (⊥ c)", "relative_intensity": 100, "raman_active": false, "kinetic_energy": "Se 51%, Sr 48%", "motion": "stretches Sr–Se"}, {"frequency_cm-1": 152, "symmetry": "Eg", "relative_intensity": null, "raman_active": true, "kinetic_energy": "Se 52%, Sr 48%", "motion": "stretches Sr–Se"}, {"frequency_cm-1": 153, "symmetry": "Eu (⊥ c)", "relative_intensity": 4, "raman_active": false, "kinetic_energy": "Se 52%, Sr 47%", "motion": "stretches Sr–Se"}, {"frequency_cm-1": 162, "symmetry": "Eu (⊥ c)", "relative_intensity": 35, "raman_active": false, "kinetic_energy": "S 80%, Sr 18%", "motion": "stretches Sr–S"}, {"frequency_cm-1": 164, "symmetry": "A2u (∥ c)", "relative_intensity": 5, "raman_active": false, "kinetic_energy": "Sr 50%, Se 48%", "motion": "stretches Sr–Se"}, {"frequency_cm-1": 167, "symmetry": "A1g", "relative_intensity": null, "raman_active": true, "kinetic_energy": "Se 66%, Sr 34%"}, {"frequency_cm-1": 228, "symmetry": "A2u (∥ c)", "relative_intensity": 19, "raman_active": false, "kinetic_energy": "S 83%", "motion": "stretches Sr–S"}]}, "ground_state": {"method": "r²SCAN+rVV10", "program": "dft", "energy_above_hull_meV_per_atom": 8, "magnetic_order": "none"}, "notes_on_the_results": {"notes": ["The Born charges, as means over directions and each element's atoms, are 2.35 for Sr, −2.32 for Se and −2.44 for S."]}, "run_times": {"this_property": ["r²SCAN+rVV10 finite-difference Γ-point phonons with their ground state (8 atoms, 72 k-points): 19 s on 16 vCPUs (AMD EPYC).", "r²SCAN DFPT permittivity and Born charges with their ground state (8 atoms, 72 k-points, further k-points of its own for the field's response): 9 s on 16 vCPUs (AMD EPYC).", "Together these used 7.5 vCPU-minutes."]}}